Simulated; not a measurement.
{"formula": "Rh4PdPt8", "space_group": "C2/m", "property": "electric field gradients and quadrupole couplings", "method": {"name": "r²SCAN", "program": "dft", "known_error": "In our tests on 74 crystals, none a known magnet or with a U, 83 quadrupole couplings lay typically 10% from the measured ones, but small ones can be far off, and in four salts with nearly degenerate d orbitals Fe's Mössbauer splittings were mostly 1.6 to 3 times too large."}, "notes": ["Spin–orbit coupling is left out, which can move the gradients at and beside Pt. In our tests it moved some heavy elements' by next to nothing, and Bi's in Bi₂Se₃ by over half.", "The gradients are those of the magnetic state, whose order, uneven filling of the orbitals or slight distortion can give a site a gradient or an asymmetry that the structure's symmetry forbids.", "The remaining notes are on the crystal's structure and ground state.", "The magnetic orders were compared without spin–orbit coupling, which is strong on Rh, and can change which is lowest.", "r²SCAN can give a metal moments that are too large, or that the real one lacks, and can choose the wrong order."], "caution": "Some of these results are doubtful; see the notes after them.", "values": {"sites": null}, "structure": {"cell": {"a": 8.751, "b": 3.893, "c": 11.383, "beta": 94.56}, "sites": [["Rh", "4i", 0.1537, 0, 0.5371], ["Rh", "4i", 0.3847, 0, 0.8454], ["Pd", "2a", 0, 0, 0], ["Pt", "4i", 0.0779, 0, 0.7692], ["Pt", "4i", 0.2305, 0, 0.3098], ["Pt", "4i", 0.3072, 0, 0.0765], ["Pt", "4i", 0.4602, 0, 0.6144]], "relaxed_in": "r²SCAN", "starting_structure": "a calculated one from the Alexandria database"}, "ground_state": {"method": "r²SCAN", "program": "dft", "energy_above_hull_meV_per_atom": 7, "magnetic_order": "ferromagnetic"}, "notes_on_the_results": {"notes": ["The gradients are for atoms at rest. Vzz is the tensor's principal value of largest size, in 10²¹ V/m², and η its asymmetry. A site's number counts its element's sites in the structure's order. None is given as a value, since a gradient at Pt didn't settle.", "The gradient at Pt1 didn't settle, since its Vzz of about +0.43 changes by 0.14 on a coarser mesh of k-points.", "At Pt2, Vzz = −1.30 along a and η = 0.85. A coarser mesh of k-points changes it by 6%.", "The gradient at Pt3 didn't settle, since its Vzz of about +0.37 changes by 0.17 on a coarser mesh of k-points.", "At Pt4, Vzz = −0.61 at 82° to its shortest bond (to Rh) and η = 0.05. A coarser mesh of k-points changes it by 20%.", "By Löwdin's projections, Pt2's d orbitals hold 8.91 electrons, and dxy + dx²−y² − (dxz + dyz)/2 − dz² is −0.01, with z along the axis of Vzz; Pt4's d orbitals hold 8.89 electrons, and dxy + dx²−y² − (dxz + dyz)/2 − dz² is −0.01, with z along the axis of Vzz. These counts move charge from anions to cations, so they compare only between sites with like neighbours, and to about 0.03 electron. A positive imbalance makes Vzz more positive, but uneven p orbitals, which aren't counted, often outweigh it.", "Vzz at other sites: Rh1 −0.63 (with η = 1.00, so of unsure sign), Rh2 +0.27, Pd −1.01.", "At another element's site that isn't called unsure, a coarser mesh of k-points may change the gradient by up to a quarter, or by 0.04 × 10²¹ V/m² where it is small."]}, "run_times": {"this_property": ["r²SCAN single point with electric field gradients, 2 runs (13 atoms, spin-polarised, 800 eV cutoff): 5.4 min (540 k-points) and 10 min (1,024 k-points) on 16 vCPUs (Intel Xeon).", "r²SCAN single point (13 atoms, 640 k-points, spin-polarised): 2.0 min on 16 vCPUs (AMD EPYC).", "Together these used 4.7 vCPU-hours."]}}